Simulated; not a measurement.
{"formula": "La2Ni2Zn", "space_group": "C2/c", "property": "orbital make-up of the electronic states", "method": {"name": "r²SCAN, with Löwdin's projections of the states", "program": "our DFT code", "known_error": "In our tests on 61 crystals, our DFT code and VASP agreed within 0.05 eV on a centre and 1 point on a share nine times in ten, but another choice of orbitals often changes a share by 10 to 60% of itself, and typically moves a centre by 0.1 eV, or by 0.3 for an early metal's d and 0.7 for a metal's p."}, "notes": ["Our DFT code projects the states on free atoms' orbitals, made orthogonal by Löwdin's method, and our own script averages over energy, so counts and shares are approximate.", "A shell's centre is the mean energy of the middle 80% of its filled states, over all its element's atoms, and its marks are the means around their 10% and 90% points. Its count includes its share of the bonds, so a formally empty shell has one too.", "In our tests against measurement (in arXiv:1505.05245 and arXiv:2007.11150), r²SCAN put the d states of Zn and Cd 1.6 to 3.2 eV too high.", "Energies are from the Fermi level, and states are counted down to −12 eV, or −17 for La 5d and Zn 3d. A shell may have gaps between its marks, so its centre is a mean and needn't be a level. Weight in a distant band can pull a mark far out, and the centre too.", "Densities of states are of both spins, and are converged to about 5%, except beside narrow peaks and in dips. Those at the Fermi level are averaged over about 0.1 eV, so beside a steep edge they take in its tail.", "The rest of the states lies in shells that aren't named, such as most elements' outer s, or in no orbital, as between the atoms. Most metals' empty p shells aren't projected on, so their neighbours' counts and shares take in part of that weight.", "The d shell of La is wide enough to take in part of the neighbours' states, so its weight in the filled states and at the Fermi level can be too high.", "The f shell of La is empty in the free atom, so its count is mixed in from other states, and its weight in the filled states and at the Fermi level depends much on the projection."], "values": {"filled_shells": {"La 5d": {"electrons_per_atom": 2.6, "centre_eV": -2.07, "lower_mark_eV": -4.6, "upper_mark_eV": -0.3}, "La 4f": {"electrons_per_atom": 0.2, "centre_eV": -1.53, "lower_mark_eV": -3.1, "upper_mark_eV": -0.2}, "Ni 3d": {"electrons_per_atom": 8.9, "centre_eV": -1.85, "lower_mark_eV": -2.5, "upper_mark_eV": -1.1}, "Zn 3d": {"electrons_per_atom": 9.9, "centre_eV": -7.13, "lower_mark_eV": -7.2, "upper_mark_eV": -7.1}}, "states_at_the_fermi_level_per_eV_per_atom": 0.66, "mean_states_per_eV_per_atom_in_ranges_from_the_fermi_level": {"−1.5 to 0 eV": 0.99, "−0.3 to 0 eV": 0.8, "0 to 0.3 eV": 0.64, "0 to 1.5 eV": 0.9}, "shares_at_the_fermi_level_percent": {"La 5d": 49, "Ni 3d": 25, "La 4f": 5, "the rest": 20}, "states_at_the_fermi_level_per_eV_per_atom_of_its_element": {"La 5d": 0.81, "La 4f": 0.086, "Ni 3d": 0.42, "Zn 3d": 0.01}}, "structure": {"cell": {"a": 9.543, "b": 5.566, "c": 7.952, "beta": 105.48}, "sites": [["La", "8f", 0.1467, 0.1597, 0.1473], ["Ni", "8f", 0.1348, 0.3605, 0.5076], ["Zn", "4e", 0, 0.6433, 0.25]], "relaxed_in": "r²SCAN", "starting_structure": "a calculated one from the Alexandria database"}, "ground_state": {"method": "r²SCAN", "program": "our DFT code", "energy_above_hull_meV_per_atom": 0, "magnetic_order": "none"}, "notes_on_the_results": {"notes": ["Within 1.5 eV of the Fermi level the density of states, per eV and atom and averaged over about 0.1 eV, is highest (2.41) at −1.45 eV. It stays above half of that from −2.63 to −1.23 eV, which reaches beyond those 1.5 eV. Within 1.5 eV of the Fermi level it is lowest (0.51) at −0.90 eV."]}, "run_times": {"this_property": ["Our DFT code, r²SCAN single point with density of states (10 atoms, 320 k-points, 1,764-point k-mesh for the density of states): 51 s on 16 vCPUs (AMD EPYC)."]}}